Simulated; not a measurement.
{"formula": "RuRh4Pd", "space_group": "P4/mmm", "property": "optical response and colour of a metal", "method": {"name": "r²SCAN", "program": "dft", "known_error": "In our tests on 21 metals, its reflectance near 633 nm missed the measured one by 4 percentage points in the median, but by 19 to 28 in copper, TiN and AuAl₂, and in an earlier test by 38 in VN."}, "notes": ["The spectrum is that of independent particles, without local fields or spin–orbit coupling. The free electrons' damping isn't calculated, but taken as 0.1 eV. The transitions between bands are smeared by 0.1 eV, and their lifetimes, which would smooth peaks and dips, are left out.", "A reflectance is a flat surface's at normal incidence, and the colour is that of its mirror reflection in daylight. They and ε are means over polarisations. The film is free-standing and has that mean ε, and the sunlight is AM1.5G. The sphere is far smaller than the wavelength, and a value for a range is a mean over photon energy. The dip is the lowest clear local minimum from 390 to 750 nm, and its place is only rough.", "These are the figures of the magnetic order that is given, and can change much with that order. The plasma energy and colour can be far off if the moments are false.", "The lowest plasmon is taken as the first energy at which ε₁ rises through zero with an ε₂ under 2, or under 5 if that zero is sharp. The strongest peak of energy loss can lie far higher. Over 8 eV ε₁ often grazes zero, so the plasmon can be many eV wide, and another zero could have counted. Its energy hasn't been tested against measurement."], "caution": "The crystal's structure or ground state is in some doubt; see the notes after the results.", "structure": {"cell": {"a": 2.688, "c": 11.522}, "sites": [["Ru", "1a", 0, 0, 0], ["Rh", "2g", 0, 0, 0.328], ["Rh", "2h", 0.5, 0.5, 0.1624], ["Pd", "1d", 0.5, 0.5, 0.5]], "relaxed_in": "r²SCAN", "starting_structure": "a calculated one from the Alexandria database"}, "values": {"unscreened_plasma_energy_of_free_electrons_eV": 7.54, "least_unscreened_plasma_energy_over_polarisations_eV": 6.52, "polarisation_of_plasmon_and_onset": "across c", "lowest_plasmon_eV": 8.99, "interband_onset_eV": null, "reflectance_percent": {"450 nm": 77, "550 nm": 79, "633 nm": 81, "650 nm": 82}, "permittivity_at_633_nm": {"ε1": -34, "ε2": 30}, "dip_in_reflectance": {"wavelength_nm": 390, "reflectance_percent": 75}, "interband_ε2": {"0.5 eV": 235, "0.75 eV": 115, "1 eV": 73, "1.25 eV": 57, "1.5 eV": 42, "2 eV": 28, "3 eV": 16, "5 eV": 3.8}, "plasmonic_quality_−ε1/ε2_at_633_nm": 1.1, "colour_CIELAB": {"L*": 91, "a*": 0, "b*": 2, "C*": 2}, "sunlight_absorbed_by_an_opaque_piece_percent": 17, "daylight_through_a_10_nm_film_percent": 11, "width_of_hyperbolic_range_eV": 0.0, "absorption_of_a_small_sphere_in_water_um2_per_um3": {"400 to 700 nm": 6.6, "700 to 1350 nm": 1.4}, "mean_interband_ε2_from_800_to_2500_nm": 90}, "ground_state": {"method": "r²SCAN", "program": "dft", "energy_above_hull_meV_per_atom": 53, "magnetic_order": "ferromagnetic", "kind_of_order_is_decided_in_this_method": false}, "notes_on_the_results": {"notes": ["The free electrons' plasma energy is 7.54 eV (8.0 across c and 6.5 along c). The plasmon is given for light polarised across c, where the crystal conducts best. With the transitions between bands, the lowest plasmon lies at 8.99 eV, where that polarisation's ε₁ rises through zero and ε₂, with the free electrons' part, is 1.3.", "For light polarised across c, the ε₂ of the transitions between bands is already over 1 at 0.3 eV, the lowest energy that is looked at, so no onset is given. A clear window, in which it stays under 1 just above the plasmon, is looked for only where the plasmon lies under 5 eV.", "The absorption of a small sphere of it in water has no strong, clear peak between 0.5 and 5 eV, but rises to 87 μm² per μm³ by 5 eV. The sphere's plasmon needs ε₁ near −3.5 and a small ε₂.", "The remaining notes are on the crystal's structure and ground state.", "The magnetic order is undecided, since the lowest states are too close to rank with confidence. DFT often gives a metal weak moments that the real one lacks, so this one's may not be real."]}, "run_times": {"this_property": ["r²SCAN single point with independent-particle optics (6 atoms, 1,296 k-points, 324-point k-mesh for the optics, 112 bands, k·p interpolation between the k-points, spin-polarised): 3.8 min on 4 vCPUs (Intel Xeon)."]}}